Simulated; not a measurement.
{"formula": "Ca3Ir4Ge13", "space_group": "Pm-3n", "property": "phonon spectrum", "method": {"name": "harmonic phonons by finite displacements in r²SCAN", "program": "Our DFT code for the forces and phonopy 4.13 for the interpolation, with our own scripts for the force constants and sums", "known_error": "In our tests of r²SCAN, 11 of 136 crystals with a measured structure had an imaginary mode, and in 7 crystals whose lowest mode was at 20i to 73i cm⁻¹, VASP's lay within 9 cm⁻¹ of it."}, "notes": ["The force constants are from frozen waves at 4 distinct wavevectors, on a superlattice that is at least 18 Å across.", "The electrons are smeared by 0.15 eV, which weakens any anomaly that comes from the Fermi surface.", "The zone's boundary is listed only where a wave doubles the cell.", "In a metal an imaginary mode can depend on the functional: in our test on a compound without moments, one of about 70i cm⁻¹ in r²SCAN was a real 75 in PBEsol.", "The k-points can move a metal's low modes far: in our tests a denser mesh raised one by half in one metal, and made a large imaginary one real in another.", "The dispersion's lines are in the reciprocal axes of the conventional cell, and run from Γ up to the wave that doubles the primitive cell. A point with * is interpolated, which is least sure for the lowest branches, and can make a real mode imaginary. Only the lowest and the highest modes are listed, and … stands for the rest.", "A negative frequency is an imaginary one.", "The values leave out spin–orbit coupling."], "caution": "Some of these results are doubtful; see the notes after them.", "structure": {"cell": {"a": 9.043}, "sites": [["Ca", "6c", 0.25, 0, 0.5], ["Ir", "8e", 0.25, 0.25, 0.25], ["Ge", "2a", 0, 0, 0], ["Ge", "24k", 0, 0.1418, 0.2948]], "relaxed_in": "r²SCAN", "starting_structure": "a calculated one from the Materials Project"}, "values": {"has_imaginary_modes": true, "most_imaginary_frequency_cm-1": -98, "most_imaginary_at": "M", "highest_frequency_cm-1": 271, "optical_frequencies_at_gamma_cm-1": [-72, -72, -72, -53, -53, -53, 43, 43, 58, 58, 58, 61, 61, 61, 71, 71, 71, 77, 77, 86, 86, 86, 96, 96, 96, 100, 100, 100, 100, 100, 108, 108, 108, 113, 115, 115, 115, 117, 119, 119, 119, 121, 122, 122, 122, 122, 122, 122, 124, 124, 133, 135, 135, 135, 144, 144, 144, 147, 147, 147, 148, 148, 152, 152, 152, 161, 161, 161, 161, 177, 177, 177, 182, 182, 182, 190, 190, 190, 196, 196, 196, 207, 207, 210, 210, 210, 216, 216, 216, 218, 223, 223, 223, 225, 225, 230, 230, 230, 230, 230, 230, 233, 233, 233, 234, 235, 235, 238, 238, 238, 239, 239, 239, 260, 260, 260, 269], "frequencies_at_zone_boundary_cm-1": {"M": [-98, -78, -57, -54, -49, -49, -29, 43, 56, 58, 58, 58, 62, 62, 62, 63, 63, 65, 71, 71, 71, 72, 78, 80, 83, 85, 87, 88, 90, 95, 96, 96, 99, 99, 100, 101, 103, 103, 106, 106, 107, 110, 116, 116, 117, 117, 118, 123, 123, 126, 126, 127, 130, 133, 133, 136, 137, 140, 141, 145, 145, 145, 146, 146, 150, 152, 154, 156, 156, 157, 159, 160, 174, 174, 175, 177, 177, 185, 185, 185, 185, 186, 187, 188, 209, 209, 211, 211, 212, 212, 215, 215, 216, 216, 217, 217, 222, 222, 223, 226, 226, 230, 233, 233, 234, 236, 237, 240, 240, 240, 241, 243, 243, 248, 250, 253, 253, 257, 265, 265], "X": [-88, -88, -71, -71, -33, -33, 42, 42, 45, 45, 48, 48, 55, 55, 66, 66, 74, 74, 74, 74, 77, 77, 81, 81, 84, 84, 91, 91, 92, 92, 97, 97, 98, 98, 107, 107, 109, 109, 109, 109, 110, 110, 113, 113, 116, 116, 118, 118, 128, 128, 129, 129, 132, 132, 137, 137, 140, 140, 142, 142, 147, 147, 149, 149, 151, 151, 154, 154, 157, 157, 161, 161, 175, 175, 178, 178, 184, 184, 186, 186, 190, 190, 194, 194, 206, 206, 209, 209, 212, 212, 216, 216, 216, 216, 220, 220, 226, 226, 229, 229, 230, 230, 231, 231, 234, 234, 236, 236, 238, 238, 238, 238, 239, 239, 248, 248, 257, 257, 266, 266], "R": [-65, -65, -65, -65, -65, -65, 20, 20, 20, 20, 20, 20, 73, 73, 73, 73, 73, 73, 77, 77, 77, 77, 77, 77, 77, 77, 77, 77, 86, 86, 86, 86, 86, 86, 101, 101, 101, 101, 101, 101, 116, 116, 116, 116, 118, 118, 118, 118, 118, 118, 124, 124, 137, 137, 137, 137, 137, 137, 137, 137, 150, 150, 150, 150, 150, 150, 154, 154, 154, 154, 154, 154, 174, 174, 174, 174, 181, 181, 181, 181, 181, 181, 187, 187, 208, 208, 208, 208, 208, 208, 212, 212, 214, 214, 214, 214, 227, 227, 227, 227, 227, 227, 235, 235, 235, 235, 235, 235, 243, 243, 243, 243, 251, 251, 251, 251, 251, 251, 271, 271]}, "dispersion_cm-1": {"(ζ, 0, 0)": {"ζ = 0": [-72, -72, -72, -53, -53, -53, 0, 0, 0, 43, 43, 58, 58, 58, 61, 61, 61, 71, 71, 71, 77, 77, 86, 86, 86, 96, 96, 96, 100, 100, 100, 100, 100, 108, 108, 108, 113, 115, 115, 115, "…", 235, 235, 238, 238, 238, 239, 239, 239, 260, 260, 260, 269], "ζ = 1/4*": [-80, -72, -71, -71, -46, -46, 24, 24, 39, 42, 56, 56, 56, 61, 61, 63, 65, 71, 72, 72, 75, "…", 240, 244, 244, 259, 259, 262, 269], "ζ = 11/24*": [-88, -87, -71, -71, -34, -34, 41, 41, 43, 47, 49, 49, 56, 56, 66, 67, 73, 74, 74, 74, 77, "…", 240, 248, 248, 257, 257, 265, 267], "ζ = 1/2": [-88, -88, -71, -71, -33, -33, 42, 42, 45, 45, 48, 48, 55, 55, 66, 66, 74, 74, 74, 74, 77, 77, 81, 81, 84, 84, 91, 91, 92, 92, "…", 238, 238, 239, 239, 248, 248, 257, 257, 266, 266]}, "(ζ, ζ, 0)": {"ζ = 0": [-72, -72, -72, -53, -53, -53, 0, 0, 0, 43, 43, 58, 58, 58, 61, 61, 61, 71, 71, 71, 77, 77, 86, 86, 86, 96, 96, 96, 100, 100, 100, 100, 100, 108, 108, 108, 113, 115, 115, 115, "…", 235, 235, 238, 238, 238, 239, 239, 239, 260, 260, 260, 269], "ζ = 1/4*": [-85, -77, -67, -60, -57, -42, 33, 34, 37, 56, 57, 58, 59, 61, 62, "…", 247, 258, 259, 262, 268], "ζ = 1/2": [-98, -78, -57, -54, -49, -49, -29, 43, 56, 58, 58, 58, 62, 62, 63, 63, 63, 65, 71, 71, 71, "…", 248, 250, 253, 253, 257, 265, 265]}, "(ζ, ζ, ζ)": {"ζ = 0": [-72, -72, -72, -53, -53, -53, 0, 0, 0, 43, 43, 58, 58, 58, 61, 61, 61, 71, 71, 71, 77, 77, 86, 86, 86, 96, 96, 96, 100, 100, 100, 100, 100, 108, 108, 108, 113, 115, 115, 115, "…", 235, 235, 238, 238, 238, 239, 239, 239, 260, 260, 260, 269], "ζ = 1/4*": [-80, -80, -74, -53, -53, -44, 37, 37, 42, 48, 48, 56, 56, 62, 66, 66, 66, 69, 72, 72, 74, 75, 75, "…", 246, 246, 250, 257, 257, 264, 268], "ζ = 7/24*": [-81, -81, -74, -50, -50, -41, 24, 33, 33, 51, 51, 53, 53, 60, 67, 67, 68, 71, 71, 71, 74, 76, 76, "…", 247, 247, 252, 256, 256, 266, 268], "ζ = 1/2": [-65, -65, -65, -65, -65, -65, 20, 20, 20, 20, 20, 20, 73, 73, 73, 73, 73, 73, 77, 77, 77, 77, 77, 77, 77, 77, 77, 77, 86, 86, 86, 86, 86, 86, 101, 101, 101, 101, 101, 101, 116, 116, 116, 116, 118, 118, 118, 118, 118, 118, 124, 124, 137, 137, 137, 137, 137, 137, 137, 137, 150, 150, 150, 150, 150, 150, 154, 154, 154, 154, 154, 154, 174, 174, 174, 174, "…", 227, 227, 227, 227, 227, 227, 235, 235, 235, 235, 235, 235, 243, 243, 243, 243, 251, 251, 251, 251, 251, 251, 271, 271]}}, "density_of_states": {"bin_width_cm-1": 20, "percent_of_modes": [0, 1, 4, 8, 9, 11, 8, 12, 4, 7, 9, 13, 6, 2], "percent_imaginary": 5.4}, "mean_frequency_cm-1": null, "zero_point_energy_meV_per_atom": null, "vibrational_entropy_J_per_K_mol_atoms": null, "isochoric_heat_capacity_J_per_K_mol_atoms": null}, "ground_state": {"method": "r²SCAN", "program": "our DFT code", "energy_above_hull_meV_per_atom": 35, "magnetic_order": "none"}, "notes_on_the_results": {"notes": ["The imaginary modes weren't calculated again with more k-points, although too few can make one where the bands are steep.", "There are imaginary modes at 4 of the 4 wavevectors that were calculated. The lowest calculated mode is 98i cm⁻¹ at M. It has 99% of its kinetic energy on Ge. Ge moves furthest. So the crystal, as calculated, would distort at 0 K, unless zero-point motion prevents it. Heat can make such a structure stable, which harmonic phonons can't show.", "The sums over the modes don't count as values, since they need every mode to be real. With every imaginary mode, which is 5.4% of all, taken as a real one of the same size, the sums over the zone give a mean frequency of 149 cm⁻¹, a zero-point energy of 27.7 meV per atom, and at 298 K an entropy of 36.7 and a heat capacity of 23.7 J/(K·mol of atoms). The lowest gap in the spectrum runs from 161 to 174 cm⁻¹."]}, "run_times": {"this_property": ["Our DFT code, r²SCAN single point, 31 runs: from 42 s (40 atoms, 128 k-points) to 20 min (80 atoms, 64 k-points) on 16 vCPUs, summing to 3.9 h.", "phonopy, phonon spectrum and thermal properties from given force constants (40 atoms): 1 s on 4 vCPUs (AMD EPYC).", "phonopy, phonon density of states from given force constants (40 atoms): 2 s on 4 vCPUs (AMD EPYC).", "phonopy, phonon dispersion from given force constants (40 atoms): 1 s on 4 vCPUs (AMD EPYC).", "Together these used 63 vCPU-hours."]}}